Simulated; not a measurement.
{"property": "capture of carriers at a defect's level", "host": "monoclinic HfO₂", "formula": "HfO2", "space_group": "P2_1/c", "defect": "Nb on a site of Hf next to an interstitial F", "symbol": "Nb_Hf–F_i", "level": "(0/-1)", "method": "Every value is calculated by DFT, and not measured, in our plane-wave PAW DFT code. Each is under its method's name: the screened hybrid HSE06; DD-r²SCAN, which is r²SCAN with a share of 1/ε∞ = 0.22 of unscreened exact exchange; the middle-range hybrid HISS; or plain r²SCAN, whose gap is too narrow. The cell has 144 sites, on r²SCAN's lattice, with one mean-value k-point and smooth cutoffs centred on 510 eV (HSE06 and HISS) and 570 eV (DD-r²SCAN and r²SCAN). Each charge's start came from a search of many sites, shapes and spins in r²SCAN and HSE06, on an earlier build. HSE06 relaxed those starts. To find two states that a downhill path joins, one charge's structure is then given the other charge and relaxed. Each method relaxed both states at those spins, and followed each along the line through the minima, with closed shells kept unpolarised. Lower electronic states were searched for at both minima's structures, and not at the other points. The points take a looser SCF tolerance than the default, which moved a test's energy by under 0.2 meV. Where the carrier leaves its orbital on the defect, the difference of the two curves is extended as a straight line. Levels have Kumagai and Oba's correction (Phys. Rev. B 89, 195205), and count from that method's own band edges. The ions beyond the cell are added, as a second vibration that a point charge displaces, to the relaxation energies, Huang–Rhys factors, light, barriers and cross-sections. Cross-sections follow Alkauskas, Yan and Van de Walle (Phys. Rev. B 90, 075202), on each method's anharmonic curves. All take HSE06's electron–phonon coupling with the bands within 26 meV of the edge, uncorrected for the cell's charge, and a point charge's Sommerfeld factor at HSE06's harmonic mean mass. That analysis is by our own code. There is no spin–orbit coupling, dispersion term, vibrational entropy or narrowing of the gap by vibrations.", "lab_check": {"result": "This kind missed most of the marks that were set before it was compared with measurements. Only its levels passed. The figures are HSE06's, mostly for Si, Ge and GaN, and no gate oxide or silicon nitride was checked.", "levels": "Passed in HSE06 and DD-r²SCAN, and missed in the other two. 55 of 57 were found, and missed by 0.13 eV on average (10% of the gap), and by up to 0.67. DD-r²SCAN's missed by 0.13, HISS's by 0.18 and r²SCAN's by 0.28. Differences within a host missed by 0.14 eV, which is 90% of their mean size, though those over 0.2 eV had the right sign in 93% of pairs. The only three in oxides (Ga₂O₃ and ZnO) were all about 0.4 eV too shallow (34 to 71% of their depth). HSE06's gaps of GaN and AlN are 8% too narrow, and the other hybrids' 5 to 16% too wide. Oxides' gaps may be further off.", "relaxation_energies": "Missed. 20 were too large by 0.17 eV on average (53% of the measured mean), as an offset and not a factor, and the other hybrids' were larger still. In GaN about 0.07 eV of that comes from how the measured ones are defined. Changes within a host were good to 28%, and those over 0.1 eV had the right sign in 96% of pairs. Ten phonon energies were 37% too low, largely as they leave out the ions beyond the cell.", "light": "Missed. All 16 energies were too low, by 0.45 eV on average (17%; DD-r²SCAN's missed by 12% and HISS's by 11%) and by up to 1.3 in ZnO, though changes over 0.2 eV within a host all had the right sign. Ten widths in GaN were within 11% on average, but their order was unreliable.", "cross_sections": "Missed badly. 30 of 44 got a value. The 16 that release under three times their relaxation energy were off by a median factor of 10, and by up to 10⁵. The other 14 were off by a median factor of about 6,000, and by up to 10¹⁰ or more, nearly all too low, as were all 7 at attractive centres.", "barriers": "Missed. The cross-sections' own had a value for only 11, which missed by 0.02 eV on average, or as much as their size. Of the 16 classical barriers on the curves, 8 were under 0.1 eV, and the rest were 0.12 to 2.3 eV. So a high barrier or a small cross-section here doesn't show that the real capture is slow."}, "known_error": "A random sample, of 69 levels of 25 defects, was repeated in HSE06 in a cell about twice as large, at one k-point. In gaps over 2 eV the levels moved by 0.3% of the gap on average, the relaxation energies by 1.5% of their mean and the barriers by 5% of theirs. In narrower gaps those were 1.3%, 7% and 27%, the last mostly in a few cases. Cross-sections typically moved under twofold, but at worst by over 10⁵ (in Ge). By the later, fuller set of those repeats, about one in nine distances between the minima, and one in seven Huang–Rhys factors, moved by 10% or more. Searching 26 crossings in all coordinates changed their barriers by about 20% of their mean, and lowered 5 by over 0.1 eV. In a small cell, VASP's HSE06 repeated 172 sums of the two relaxation energies to 0.3% of their mean in the wider gaps, and to 0.5% in the narrower. In one more it ended in another electronic state, and was 55% higher. A barrier that rests on an extended curve is rough. Searching 61 defects again, with three times the random moves, found a lower state at 7 of their 183 stable charges (4%).", "definitions": "Q is the mass-weighted distance along the straight line from the higher charge's minimum (x = 0) to the lower's (x = 1). A charge's relaxation energy is its energy at the other's structure above its own minimum. Its phonon energy is from the cell's curvature along Q about that minimum, and its Huang–Rhys factor counts the phonons in its relaxation. A barrier on the curves is the least classical energy at which the two states meet, with the carrier at its band's edge. Tunnelling or a crossing off the line can make a real activation energy far lower, and a repulsive centre's field adds to it. Marcus's is (released − λ)²/4λ, for the mean relaxation energy λ, where the two are within twofold. A capture is inverted if it releases more than the final charge's relaxation energy. Light's energies are vertical ones, between the level and that band's edge. They're given where they lie in the gap and both charges keep the carrier on the defect, and don't show that it glows. A width is at half height, for a Gaussian. It takes one vibration along the line for all those in the cell, and so is narrower than they would give wherever soft and stiff ones both take part. A cross-section is for direct capture by many phonons alone, into one final structure, and is the coefficient over √(3kT/m), with the density-of-states mass. It leaves out capture through excited or hydrogen-like states, other vibrations, Auger capture and light, so a real one can be far larger. The carrier is taken to be in its band, though many oxides trap holes by themselves. A host's atom between the sites, with an empty site beside it, has sometimes just swung aside by about 1 Å, with its bonds whole. A small v is a vacancy.", "notes_with_values_in_HSE06_unless_they_name_another_method": ["In this host HSE06 traps a hole with no defect, about 0.11 eV from its band's edge. So a defect binds one only by as much as its level is deeper than that.", "Some of these results are doubtful; see the notes after them."], "band_gap_eV": {"HSE06": 5.72, "DD-r²SCAN": 6.58, "HISS": 6.58, "r²SCAN": 4.59}, "level_above_valence_band_eV": {"HSE06": 4.07, "DD-r²SCAN": 4.43, "HISS": 4.45, "r²SCAN": 3.44}, "distance_between_the_minima_u½Å": {"HSE06": 1.49, "DD-r²SCAN": 1.5, "HISS": 1.48, "r²SCAN": 1.47}, "longest_move_of_an_atom_Å": {"HSE06": 0.12, "DD-r²SCAN": 0.13, "HISS": 0.13, "r²SCAN": 0.11}, "part_of_each_relaxation_energy_from_ions_beyond_the_cell_eV": 0.28, "states": [{"charge": 0, "net_spin_μB": 0, "structure_in_HSE06": "One F lies between the sites, with 3 Hf at 2.13 to 2.47 Å and 6 O at 2.26 to 2.57 Å. One Nb lies on a 7-fold site of Hf, with 7 O at 1.88 to 2.26 Å. Those two atoms are 3.57 Å apart.", "relaxation_energy_eV": {"HSE06": 0.97, "DD-r²SCAN": 1.01, "HISS": 1.05, "r²SCAN": 0.89}, "phonon_energy_meV": {"HSE06": 52, "DD-r²SCAN": 54, "HISS": 56, "r²SCAN": 50}, "Huang_Rhys_factor": {"HSE06": 17.0, "DD-r²SCAN": 17.0, "HISS": 17.0, "r²SCAN": 16.0}}, {"charge": -1, "net_spin_μB": 1, "structure_in_HSE06": "One F lies between the sites, with 3 Hf at 2.14 to 2.46 Å and 6 O at 2.25 to 2.59 Å. One Nb lies on a 7-fold site of Hf, with 7 O at 2.01 to 2.29 Å. Those two atoms are 3.61 Å apart.", "relaxation_energy_eV": {"HSE06": 0.95, "DD-r²SCAN": 0.99, "HISS": 1.04, "r²SCAN": 0.85}, "phonon_energy_meV": {"HSE06": 50, "DD-r²SCAN": 51, "HISS": 54, "r²SCAN": 48}, "Huang_Rhys_factor": {"HSE06": 17.0, "DD-r²SCAN": 17.0, "HISS": 18.0, "r²SCAN": 15.0}}], "electron_capture": {"reaction": "Nb_Hf–F_i(0) + e⁻ → Nb_Hf–F_i(-1)", "centre": "neutral", "energy_released_eV": {"HSE06": 1.65, "DD-r²SCAN": 2.15, "HISS": 2.13, "r²SCAN": 1.15}, "barrier_rests_on_an_extended_curve_in": "DD-r²SCAN and r²SCAN", "barrier_on_the_curves_eV": {"r²SCAN": 0.02}, "Marcus's_barrier_eV": {"HSE06": 0.13, "DD-r²SCAN": 0.33, "HISS": 0.28, "r²SCAN": 0.02}, "emitted_light_eV": {"HSE06": 0.7, "DD-r²SCAN": 1.16, "HISS": 1.09, "r²SCAN": 0.3}, "its_width_at_0_K_eV": {"HSE06": 0.54, "HISS": 0.58}, "absorbed_light_that_frees_the_carrier_eV": {"HSE06": 2.62, "DD-r²SCAN": 3.16, "HISS": 3.18, "r²SCAN": 2.04}, "doubts_on_the_cross_section": "With the coupling at Nb_Hf–F_i(0) instead, HSE06 gives 1.1e-16 cm².", "direct_multiphonon_cross_section_at_300_K_cm²": {"HSE06": 1.4e-15, "DD-r²SCAN": 3e-17, "HISS": 5.5e-17, "r²SCAN": 1.7e-14}, "its_range_among_the_hybrids_in_decades": 1.7, "in_HSE06": {"coupling_eV_per_u½Å": 0.068, "coupling_taken_at": "Nb_Hf–F_i(-1)", "Sommerfeld_factor_at_300_K": 1.0, "coefficient_at_300_K_cm³_per_s": 1.3e-08, "cross_section_cm²": {"150 K": 1.3e-15, "450 K": 1.8e-15}, "its_activation_energy_near_300_K_eV": 0.01}}, "hole_capture": {"reaction": "Nb_Hf–F_i(-1) + h⁺ → Nb_Hf–F_i(0)", "centre": "attractive", "energy_released_eV": {"HSE06": 4.07, "DD-r²SCAN": 4.43, "HISS": 4.45, "r²SCAN": 3.44}, "barrier_on_the_curves_eV": {"HSE06": "over 2.5", "DD-r²SCAN": "over 2.5", "HISS": "over 2.5"}, "Marcus's_barrier_eV": {"HSE06": "over 2.5", "DD-r²SCAN": "over 2.5", "HISS": "over 2.5", "r²SCAN": 1.88}, "emitted_light_eV": {"HSE06": 3.1, "DD-r²SCAN": 3.42, "HISS": 3.4, "r²SCAN": 2.54}, "its_width_at_0_K_eV": {"HSE06": 0.56, "DD-r²SCAN": 0.57, "HISS": 0.59, "r²SCAN": 0.54}, "absorbed_light_that_frees_the_carrier_eV": {"HSE06": 5.02, "DD-r²SCAN": 5.42, "HISS": 5.49, "r²SCAN": 4.29}, "doubts_on_the_cross_section": "In HSE06 the capture releases over three times its relaxation energy, where one vibration gives far too little, and other routes usually take over. An attractive centre often captures much faster through its hydrogen-like states.", "direct_multiphonon_cross_section_at_300_K_cm²": {"HSE06": "under 1e-24", "DD-r²SCAN": "under 1e-24", "HISS": "under 1e-24", "r²SCAN": "under 1e-24"}, "in_HSE06": {"coupling_eV_per_u½Å": 0.01, "coupling_taken_at": "Nb_Hf–F_i(0)", "Sommerfeld_factor_at_300_K": 15.0}}, "agreement_between_methods": {"the_level_lies": {"in the gap's upper half": "HSE06, DD-r²SCAN, HISS and r²SCAN"}, "the_lower_barrier_on_the_curves_is": {"the electron's": "HSE06, DD-r²SCAN, HISS and r²SCAN"}, "the_electron's_capture_is": {"inverted": "HSE06, DD-r²SCAN, HISS and r²SCAN"}, "the_hole's_capture_is": {"inverted": "HSE06, DD-r²SCAN, HISS and r²SCAN"}, "range_of_λ_among_the_hybrids_as_percent_of_its_mean": 9}, "atoms_in_HSE06": {"orbital_that_takes_the_carrier": "By Löwdin's projections at x = 0.5 and one k-point, which can make like atoms differ, it has 74% on Nb1 (mostly d) and 6% on O1 (mostly p), and 1% on the half of the atoms that is furthest from the defect.", "bonds_and_near_distances_that_change_most_Å_from_0_to_-1": ["O1–Nb1 1.885 → 2.016", "Hf1–O1 2.189 → 2.084", "O4–Nb1 2.068 → 2.160", "Hf2–O1 2.258 → 2.175", "Hf3–O4 2.322 → 2.244", "O5–Nb1 2.109 → 2.186"], "columns": "atom | place at x = 0, in Å from the defect's middle | move to x = 1, in Å | moments at x = 0 and 1, in μB | Bader charges likewise", "nearest_atoms": ["F1 | -0.90 1.33 -0.77 | -0.01 0.03 -0.04 | 0.00 0.00 | -0.81 -0.81", "Nb1 | 0.90 -1.33 0.77 | 0.02 -0.01 -0.03 | 0.00 0.76 | 2.93 2.55", "O1 | -0.77 -0.46 0.68 | -0.12 0.01 -0.02 | 0.00 0.04 | -1.24 -1.31", "O2 | -0.14 -2.84 1.39 | -0.05 -0.01 0.05 | 0.00 0.03 | -1.28 -1.31", "O3 | 0.21 -1.93 -1.06 | 0.01 -0.01 -0.01 | 0.00 0.00 | -1.30 -1.32", "O4 | 1.55 0.14 2.06 | 0.01 0.05 0.06 | 0.00 0.02 | -1.36 -1.39", "O5 | 2.46 -2.37 -0.21 | 0.09 -0.02 -0.07 | 0.00 0.03 | -1.37 -1.39", "Hf1 | -1.91 1.36 1.11 | 0.02 -0.03 -0.02 | 0.00 0.01 | 2.80 2.78", "O6 | 2.03 -2.29 2.33 | 0.02 -0.01 0.01 | 0.00 0.01 | -1.37 -1.38", "O7 | -0.09 0.26 -2.58 | 0.01 -0.01 0.00 | 0.00 0.00 | -1.33 -1.34", "O8 | 1.95 0.23 -0.48 | 0.03 0.03 -0.02 | 0.00 0.01 | -1.39 -1.40", "Hf2 | -1.45 -0.77 -1.45 | 0.01 0.01 0.03 | 0.00 0.01 | 2.79 2.78", "O9 | -2.69 2.86 -0.25 | 0.00 0.00 0.00 | 0.00 0.00 | -1.39 -1.39", "O10 | 0.30 3.41 -1.26 | 0.01 0.01 0.00 | 0.00 0.00 | -1.35 -1.35", "Hf3 | 0.49 1.77 3.33 | 0.01 -0.01 -0.01 | 0.00 0.00 | 2.76 2.76"]}, "curves_in_HSE06": {"columns": "x | Q in u½Å | the cell's energy in eV above its own minimum, of Nb_Hf–F_i(0) | of Nb_Hf–F_i(-1). Brackets mark a point that the curve leaves out, as one charge's electrons are changing their state there or before it, and a dash one that wasn't obtained.", "points": ["-1.76 | -2.63 | 2.620 | –", "-1.32 | -1.97 | 1.417 | –", "-0.89 | -1.32 | 0.614 | (2.311)", "-0.44 | -0.66 | 0.148 | 1.364", "0.00 | 0.00 | 0.000 | 0.663", "0.25 | 0.37 | 0.045 | 0.378", "0.50 | 0.75 | 0.176 | 0.168", "0.75 | 1.12 | 0.390 | 0.042", "1.00 | 1.49 | 0.684 | 0.000", "1.46 | 2.18 | 1.420 | 0.138", "1.96 | 2.92 | 2.497 | 0.597", "2.47 | 3.68 | 3.897 | 1.397", "3.01 | 4.49 | 5.682 | 2.598"]}, "host_crystal": {"primitive_cell_Å": ["5.1136 0.0000 -0.0068", "0.0000 5.1816 0.0000", "-0.8647 0.0000 5.2237"], "supercell_matrix": [[-1, 2, -1], [1, 2, 1], [2, -1, -1]], "nearest_image_Å": 12.4, "means_over_directions_in_r²SCAN": {"optical_permittivity": 4.55, "static_permittivity": 17.6, "mean_longitudinal_optical_phonon_meV": 83}, "masses_of_one_band_and_valley_in_HSE06": {"electron": {"density_of_states": 1.6, "harmonic_mean": 1.3}, "hole": {"density_of_states": 3.1, "harmonic_mean": 2.7}}}, "notes_on_the_results": {"notes_with_values_in_HSE06_unless_they_name_another_method": ["This Nb_Hf–F_i(-1) lies 0.11 eV above the lowest that was found at that charge, and so is metastable. The level between the two charges' lowest states is at 3.96 eV from the valence band's edge.", "In DD-r²SCAN and r²SCAN the carrier changes its orbital on the defect between the minima. The curves keep to one orbital, so barriers beyond that change are less sure."]}, "run_times": ["HSE06 relaxation and search for lower electronic states in our DFT code, 4 runs (145 atoms): 30 to 84 s each on one H100.", "HSE06 in our DFT code: both charges' relaxations, the points of both curves, and the searches for lower electronic states (145 atoms): 316 s on one H100.", "HSE06 relaxation of the perfect supercell, and band edges in the primitive cell, in our DFT code (144 atoms): 19 s on one H200.", "HSE06 electron–phonon couplings with the band edges in our DFT code (145 atoms): 193 s on one H100.", "DD-r²SCAN in our DFT code: both charges' relaxations, the points of both curves, and the searches for lower electronic states (145 atoms): 478 s on one H100.", "DD-r²SCAN relaxation of the perfect supercell, and band edges in the primitive cell, in our DFT code (144 atoms): 26 s on one H200.", "HISS in our DFT code: both charges' relaxations, the points of both curves, and the searches for lower electronic states (145 atoms): 372 s on one H100.", "HISS relaxation of the perfect supercell, and band edges in the primitive cell, in our DFT code (144 atoms): 49 s on one H200.", "r²SCAN in our DFT code: both charges' relaxations, the points of both curves, and the searches for lower electronic states (145 atoms): 1,444 s on 32 vCPUs (AMD EPYC 9755).", "r²SCAN relaxation of the perfect supercell, and band edges in the primitive cell, in our DFT code (144 atoms): 21 s on 32 vCPUs (AMD EPYC)."]}